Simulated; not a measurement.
{"formula": "Li4ScOsO6", "space_group": "C2", "property": "band gap and magnetic moments under pressure", "method": {"name": "r²SCAN, from cells of slightly less and more volume with the shape and atoms relaxed, at 0 K", "program": "dft", "known_error": "In our tests of r²SCAN on nine mostly stiff crystals without moments, the gap's dE/d ln V was on average 1.0 eV from the measured one and its dE/dP 7 meV per GPa, though a soft crystal's error per GPa can be many times that, and those tests say nothing of a magnet's slopes."}, "notes": ["The slopes leave out spin–orbit coupling, which can change them.", "The remaining notes are on the crystal's structure and ground state.", "With spin–orbit coupling a gap in r²SCAN is usually too narrow, so it needn't be nearer the real one than the gap without.", "The magnetic orders were compared without spin–orbit coupling, which is strong on Os, and can change which is lowest.", "r²SCAN can choose the wrong magnetic order, or give one to a crystal that really has none."], "caution": "The crystal's structure or ground state is in some doubt; see the notes after the results.", "structure": {"cell": {"a": 5.183, "b": 8.977, "c": 5.138, "beta": 109.54}, "sites": [["Li", "2a", 0, 0, 0], ["Li", "2a", 0, 0.317, 0], ["Li", "2a", 0, 0.6422, 0], ["Li", "2b", 0, 0.1554, 0.5], ["Sc", "2b", 0, 0.822, 0.5], ["Os", "2b", 0, 0.4882, 0.5], ["O", "4c", 0.2295, 0.6474, 0.737], ["O", "4c", 0.2369, 0.4857, 0.2682], ["O", "4c", 0.2383, 0.3344, 0.7343]], "relaxed_in": "r²SCAN", "starting_structure": "a calculated one from the Open Quantum Materials Database"}, "values": {"gap_slope_with_pressure_meV_per_GPa": -15.2, "gap_slope_with_log_volume_eV": 1.52, "least_direct_gap_slope_with_log_volume_eV": 1.46, "log_moment_slope_with_log_volume": 0.05, "hydrostatic_bulk_modulus_GPa": 99.8}, "ground_state": {"method": "r²SCAN", "program": "dft", "energy_above_hull_meV_per_atom": 5, "band_gap_eV": 1.52, "band_gap_with_spin_orbit_eV": 1.31, "magnetic_order": "antiferromagnetic"}, "notes_on_the_results": {"notes": ["With 2% less and more volume (steps of 0.02 in ln V), and the shape and atoms relaxed, in the same magnetic order, the pressure changes by +2.09 and −1.90 GPa, which is a bulk modulus of 99.8 GPa. Each 1% of volume changes a by 0.27%, b by 0.32% and c by 0.38%, and the angles too.", "The r²SCAN gap changes by −31 meV when squeezed and by +30 meV when stretched, so dE/d ln V is 1.52 eV and dE/dP is −15.2 meV per GPa.", "The least direct gap changes by −29 meV when squeezed and by +29 meV when stretched, so its dE/d ln V is 1.46 eV and its dE/dP is −14.6 meV per GPa.", "The integral of the spin density's size, which is 0.26 μB per atom, changes by −0.12% when squeezed and by +0.10% when stretched, so d ln m/d ln V is 0.05.", "The remaining notes are on the crystal's structure and ground state.", "Without a U, the gap in r²SCAN of a compound with moments on an open d shell can be several times too narrow."]}, "run_times": {"this_property": ["r²SCAN relaxation in a fixed cell, 7 runs (24 atoms, 196 k-points, spin-polarised): from 41 s (5 steps) to 1.9 min (4 steps) on 16 vCPUs, summing to 8.5 min.", "r²SCAN single point with band energies, 3 runs (24 atoms, 196 k-points, bands at 59 k-points, spin-polarised): 44 to 50 s each on 16 vCPUs (Intel Xeon), summing to 2.3 min.", "Together these used 2.9 vCPU-hours."]}}